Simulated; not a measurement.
{"formula": "Zr2TiO6", "space_group": "P4_2/mnm", "property": "phonon spectrum", "method": {"name": "harmonic phonons by finite displacements in r²SCAN", "program": "The DFT code for the forces and phonopy 4.13 for the interpolation, with our own scripts for the force constants and sums", "known_error": "In our tests of r²SCAN on insulators without moments, the highest optical frequency at Γ, without any longitudinal shift, was typically 1.3% from the measured one (91 crystals) and the entropy at 298 K 1.2% (62), with nine in ten within about 6 and 4%, but one soft polar mode was 30% too low."}, "notes": ["The force constants are from frozen waves at 8 distinct wavevectors, on a superlattice that is at least 13 Å across.", "The LO–TO splitting is from Born charges and ε∞ found by perturbation theory with r²SCAN.", "The sums over the modes are given whether or not the crystal survives to each temperature, and leave out anharmonicity and thermal expansion.", "An instability between the calculated wavevectors could be missed, as could a weak one to a uniform strain.", "The Debye temperature is that of a Debye spectrum with the same mean frequency, and can lie far from the usual one, which rests on the sound waves.", "The dispersion's lines are in the reciprocal axes of the conventional cell, and run from Γ up to the wave that doubles the primitive cell. A point with * is interpolated, which is least sure for the lowest branches, and can make a real mode imaginary. At ζ = 0 the longitudinal modes have their shift for that direction.", "The remaining notes are on the crystal's structure and ground state.", "The gap in r²SCAN is typically 20 to 30% too narrow, by our tests."], "structure": {"cell": {"a": 4.776, "c": 9.473}, "sites": [["Zr", "4e", 0, 0, 0.3327], ["Ti", "2a", 0, 0, 0], ["O", "4f", 0.2951, 0.2951, 0], ["O", "8j", 0.3099, 0.3099, 0.3425]], "relaxed_in": "r²SCAN", "starting_structure": "a calculated one from the Alexandria database"}, "values": {"has_imaginary_modes": false, "highest_frequency_cm-1": 791, "optical_frequencies_at_gamma_cm-1": [69, 69, 78, 78, 117, 126, 168, 168, 190, 207, 218, 218, 225, 262, 262, 269, 269, 276, 276, 285, 300, 317, 328, 328, 330, 358, 367, 376, 376, 395, 395, 396, 404, 443, 443, 446, 446, 470, 470, 475, 478, 478, 504, 519, 591, 605, 682, 711, 725, 726, 790], "frequencies_at_zone_boundary_cm-1": {"M": [46, 46, 52, 52, 89, 89, 101, 101, 183, 183, 199, 199, 236, 236, 239, 239, 254, 254, 282, 282, 292, 292, 302, 302, 303, 303, 317, 317, 348, 348, 373, 373, 382, 382, 427, 427, 438, 438, 445, 445, 460, 460, 478, 478, 479, 479, 500, 500, 695, 695, 720, 720, 766, 766], "A": [49, 49, 51, 51, 100, 100, 184, 184, 196, 196, 213, 213, 218, 218, 223, 223, 236, 236, 238, 238, 257, 257, 298, 298, 302, 302, 352, 352, 360, 360, 401, 401, 412, 412, 412, 412, 413, 413, 453, 453, 465, 465, 467, 467, 476, 476, 500, 500, 685, 685, 734, 734, 760, 760], "Z": [53, 53, 63, 63, 101, 101, 144, 144, 161, 161, 166, 166, 204, 204, 213, 213, 231, 231, 270, 270, 278, 278, 282, 282, 334, 334, 373, 373, 386, 386, 391, 391, 409, 409, 418, 418, 431, 431, 455, 455, 470, 470, 476, 476, 524, 524, 595, 595, 685, 685, 726, 726, 771, 771], "R": [96, 96, 119, 119, 131, 131, 134, 134, 167, 167, 189, 189, 214, 214, 218, 218, 246, 246, 250, 250, 285, 285, 289, 289, 313, 313, 334, 334, 367, 367, 384, 384, 405, 405, 442, 442, 444, 444, 458, 458, 475, 475, 497, 497, 546, 546, 567, 567, 661, 661, 745, 745, 749, 749], "X": [100, 100, 123, 123, 130, 130, 140, 140, 154, 154, 175, 175, 222, 222, 223, 223, 237, 237, 274, 274, 275, 275, 295, 295, 316, 316, 341, 341, 356, 356, 368, 368, 417, 417, 423, 423, 452, 452, 463, 463, 474, 474, 493, 493, 545, 545, 564, 564, 693, 693, 695, 695, 774, 774]}, "dispersion_cm-1": {"(ζ, 0, 0)": {"ζ = 0": [0, 0, 0, 69, 78, 78, 80, 117, 126, 168, 190, 207, 218, 218, 225, 249, 262, 268, 269, 276, 276, 285, 300, 317, 327, 328, 330, 358, 360, 367, 376, 393, 395, 395, 396, 404, 443, 443, 446, 470, 470, 473, 475, 478, 505, 519, 591, 605, 682, 711, 725, 727, 761, 790], "ζ = 1/4*": [68, 90, 94, 96, 103, 108, 113, 127, 151, 182, 184, 189, 201, 207, 212, 230, 251, 251, 257, 270, 273, 299, 299, 313, 318, 325, 338, 349, 369, 373, 380, 383, 387, 397, 407, 409, 447, 448, 462, 465, 471, 472, 483, 487, 518, 519, 579, 600, 683, 694, 716, 717, 757, 790], "ζ = 1/2": [100, 100, 123, 123, 130, 130, 140, 140, 154, 154, 175, 175, 222, 222, 223, 223, 237, 237, 274, 274, 275, 275, 295, 295, 316, 316, 341, 341, 356, 356, 368, 368, 417, 417, 423, 423, 452, 452, 463, 463, 474, 474, 493, 493, 545, 545, 564, 564, 693, 693, 695, 695, 774, 774]}, "(ζ, ζ, 0)": {"ζ = 0": [0, 0, 0, 69, 78, 78, 80, 117, 126, 168, 190, 207, 218, 218, 225, 249, 262, 268, 269, 276, 276, 285, 300, 317, 327, 328, 330, 358, 360, 367, 376, 393, 395, 395, 396, 404, 443, 443, 446, 470, 470, 473, 475, 478, 505, 519, 591, 605, 682, 711, 725, 727, 761, 790], "ζ = 1/4": [44, 65, 80, 82, 109, 129, 133, 137, 158, 166, 184, 191, 191, 216, 226, 243, 253, 257, 267, 268, 272, 274, 298, 299, 323, 333, 341, 347, 359, 362, 374, 384, 384, 395, 402, 416, 444, 450, 460, 466, 468, 474, 475, 489, 500, 508, 561, 577, 685, 690, 709, 722, 762, 783], "ζ = 1/2": [46, 46, 52, 52, 89, 89, 101, 101, 183, 183, 199, 199, 236, 236, 239, 239, 254, 254, 282, 282, 292, 292, 302, 302, 303, 303, 317, 317, 348, 348, 373, 373, 382, 382, 427, 427, 438, 438, 445, 445, 460, 460, 478, 478, 479, 479, 500, 500, 695, 695, 720, 720, 766, 766]}, "(0, 0, ζ)": {"ζ = 0": [0, 0, 0, 69, 69, 78, 78, 117, 126, 168, 168, 190, 207, 218, 218, 262, 262, 269, 269, 276, 276, 285, 300, 317, 328, 328, 330, 356, 367, 376, 376, 395, 395, 396, 404, 443, 443, 446, 446, 470, 470, 475, 478, 478, 504, 519, 591, 605, 682, 711, 725, 727, 734, 790], "ζ = 1/4*": [36, 36, 67, 67, 85, 88, 88, 130, 144, 167, 169, 169, 209, 209, 235, 244, 247, 247, 268, 271, 271, 283, 283, 301, 331, 331, 355, 369, 376, 380, 380, 400, 400, 400, 407, 431, 431, 453, 453, 458, 470, 470, 477, 477, 515, 522, 591, 602, 680, 702, 717, 732, 750, 785], "ζ = 1/2": [53, 53, 63, 63, 101, 101, 144, 144, 161, 161, 166, 166, 204, 204, 213, 213, 231, 231, 270, 270, 278, 278, 282, 282, 334, 334, 373, 373, 386, 386, 391, 391, 409, 409, 418, 418, 431, 431, 455, 455, 470, 470, 476, 476, 524, 524, 595, 595, 685, 685, 726, 726, 771, 771]}}, "density_of_states": {"bin_width_cm-1": 40, "percent_of_modes": [0, 3, 7, 5, 7, 8, 9, 7, 6, 9, 7, 12, 5, 2, 2, 0, 1, 4, 3, 3]}, "mean_frequency_cm-1": 356, "mean_frequency_by_element_cm-1": {"Zr": 204, "Ti": 276, "O": 421}, "debye_temperature_of_the_mean_frequency_K": 684, "widest_gap_cm-1": 56, "branch_groups": [{"branches": 48, "range_cm-1": [0, 605], "kinetic_energy_percent": {"O": 63, "Zr": 25, "Ti": 12}}, {"branches": 6, "range_cm-1": [661, 791], "kinetic_energy_percent": {"O": 94}}], "zero_point_energy_meV_per_atom": 66.3, "vibrational_free_energy_meV_per_atom": {"50 K": 66, "100 K": 65, "200 K": 57, "298 K": 41, "600 K": -43, "1000 K": -211}, "vibrational_entropy_J_per_K_mol_atoms": {"50 K": 1.1, "100 K": 4.2, "200 K": 11.9, "298 K": 18.8, "600 K": 33.8, "1000 K": 46.0}, "isochoric_heat_capacity_J_per_K_mol_atoms": {"50 K": 2.4, "100 K": 7.3, "200 K": 15.1, "298 K": 19.2, "600 K": 23.2, "1000 K": 24.3}, "isochoric_specific_heat_at_298_K_J_per_g_K": 0.529, "mean_on_site_force_constant_N_per_m": {"Zr": 312, "Ti": 275, "O": 194}, "rms_displacement_along_one_axis_at_298_K_Å": {"Zr": 0.073, "Ti": 0.079, "O": 0.077}, "rms_displacement_along_one_axis_at_0_K_Å": {"Zr": 0.036, "Ti": 0.043, "O": 0.056}, "rms_displacement_by_axis_at_298_K_Å": {"Zr": {"c": 0.059, "perpendicular to c": 0.079}, "Ti": {"c": 0.064, "perpendicular to c": 0.086}, "O": {"c": 0.07, "perpendicular to c": 0.08}}}, "ground_state": {"method": "r²SCAN", "program": "dft", "energy_above_hull_meV_per_atom": 66, "magnetic_order": "none"}, "notes_on_the_results": {"notes": ["The optical frequencies at Γ are without the shift of the longitudinal modes, which takes none above the highest.", "The zone's boundary is listed only where a wave doubles the cell. The softest mode there has 66% of its kinetic energy on Zr and 31% on Ti, and moves the atoms mostly perpendicular to c. Ti moves furthest."]}, "run_times": {"this_property": ["r²SCAN single point, 11 runs (18 atoms, 64 k-points): 11 to 24 s each on 4 vCPUs (AMD EPYC), summing to 4.0 min.", "r²SCAN single point, 49 runs: from 15 s (36 atoms, 32 k-points) to 49 s (72 atoms, 16 k-points) on 16 vCPUs (AMD EPYC), summing to 21 min.", "r²SCAN DFPT permittivity and Born charges with their ground state (18 atoms, 75 k-points, further k-points of its own for the field's response): 25 s on 4 vCPUs (AMD EPYC 9R14).", "phonopy, phonon spectrum and thermal properties from given force constants (18 atoms): 4 s on 4 vCPUs (Intel Xeon).", "phonopy, phonon density of states from given force constants (18 atoms): 2 s on 4 vCPUs (Intel Xeon).", "phonopy, phonon dispersion from given force constants (18 atoms): 1 s on 4 vCPUs (Intel Xeon).", "Together these used 5.9 vCPU-hours."]}}